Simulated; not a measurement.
{"material": "Fm-3m LaS(100) on P6₃/mmc V₂GaC(0001)", "family": "joints between two conductors", "design": {"substrate": "V2GaC", "film": "LaS", "fit": 1}, "method": "One abrupt interface between two stoichiometric slabs in vacuum, at 0 K, with the film strained to the substrate. Indices are on the axes of each space group's standard setting. Each crystal was relaxed beforehand in r²SCAN+rVV10 in VASP. The learned potential PET-MAD ranked its faces and endings, and with D3 chose the arrangement, and but for magnetic metals and some other magnets set the film's thinning and inner displacements and each slab's far face, which DFT holds as they are. r²SCAN+rVV10 in our DFT code (PAW, 480 eV, dipole correction) relaxed up to 6 Å on each side of the interface, and the same atoms of each slab alone, for up to three pairs of endings. The values are those of the pair with the highest work of separation less the cost of its two cuts, which is the potential's less what the bare slabs gain in DFT.", "check_against_measurements": {"summary": "The works were compared with published values for 30 pairs. The 6 pairs of solid elements, whose values rest on estimated surface energies, were 0.27 J/m² off (root mean square), but the 24 of a metal on a carbide, nitride or boride, mostly measured as liquid drops and then raised by 28% (the median by which the solid metals' calculated surface energies exceed their liquids' measured surface tensions), were 1.3 J/m² too high on average, and their differences hardly beat predicting none (1.15 against 1.26 J/m²). The work functions of 41 faces, nearly all of elements, were 0.31 eV off, and 0.11 eV too low on average. Works between other compounds, and the distance, are unchecked. About a fifth of the library was added after this comparison: most of its magnets, ordered alloys and semimetals, every crystal of over 24 atoms, and those with Pr, Nd or a noble gas.", "properties": {"work of separation": {"bar": "missed, with an error in a change of 1.18 J/m², against a bar of 0.45 and 1.44 for predicting no change", "least_change_taken_as_resolved": "1.45 J/m²"}, "contact potential": {"bar": "missed, with an error in a change of 0.41 eV, against a bar of 0.30 and 0.82 for predicting no change", "least_change_taken_as_resolved": "0.45 eV"}}}, "warnings": ["Nothing tests how far the two crystals would react in time, or whether this interface could be grown. Other faces, endings or oxygen contents can give very different values."], "substrate": {"formula": "V2GaC", "space_group": "P6_3/mmc", "lattice_lengths_A": [2.912, 2.912, 12.758], "face": "(0001)", "cells_in_the_ending": 1, "outer_planes_before_relaxing": "V, C at 1.1 Å, V at 2.2 Å", "on_the_relaxed_bare_face": "each element's outermost atom lies at a depth of 0.0 Å for V, 1.0 Å for C and 4.3 Å for Ga", "bare_work_function_eV": 4.87}, "film": {"formula": "LaS", "space_group": "Fm-3m", "lattice_lengths_A": [5.866, 5.866, 5.866], "face": "(100)", "cells_in_the_ending": 1, "outer_planes_before_relaxing": "LaS, LaS at 2.9 Å", "on_the_relaxed_bare_face": "each element's outermost atom lies at a depth of 0.0 Å for S and 0.3 Å for La", "note": "The lattice lengths are the unstrained crystal's, and the bare levels the strained film's.", "bare_work_function_eV": 1.97}, "fit": "5 cells of LaS(100) on 12 of V₂GaC(0001), with [001] along [11-20], in 88.1 Å² and 136 atoms; the film is strained by +3.2% and −0.7% in the plane and −0.3% along its normal", "values": {"work_of_separation_J_per_m2": 2.12, "shortest_distance_across_A": 2.46, "contact_potential_eV": -2.9}, "standard_errors": {}, "definitions": {"work_of_separation_J_per_m2": "The energy to part the interface into two relaxed slabs, with the film still strained.", "shortest_distance_across_A": "The shortest distance between an atom of the substrate and one of the film.", "contact_potential_eV": "The film's work function less the substrate's, on the bare faces that join."}, "search": ["the learned potential PET-MAD, with D3's dispersion, relaxed 32 placings of 2 pairs of endings, and has a work of separation of 2.47 J/m² for this one", "V₂GaC ends, before relaxing and in one cell of its face, in V, C at 1.1 Å, V at 2.2 Å", "LaS ends, before relaxing and in one cell of its face, in LaS, LaS at 2.9 Å"], "other_endings": ["in the same DFT with V₂GaC ending in Ga, V at 2.1 Å, which ranks 0.38 J/m² behind: contact potential −2.35 eV and work of separation 1.75 J/m², with a bare work function of 4.32 eV for V₂GaC and La–Ga nearest across (its joined cell's furthest atom, of Ga, moved 0.56 Å)"], "bonding": "shortest distance across 2.46 Å (S–V, the film's atom first); contacts within 1.17 times their covalent radii and 0.7 Å of both atoms' shortest: S–V 11.3 per nm² at 2.46–2.63 Å, La–V 11.3 per nm² at 2.50–3.14 Å", "structure": {"cell_A": [[5.824, 0.0, 0.0], [-2.912, 15.131, 0.0], [0.0, 0.0, 35.84]], "symbols": "Ga V C V Ga V C V Ga V C V Ga V C V Ga V C V Ga V C V Ga V C V Ga V C V Ga V C V Ga V C V Ga V C V Ga V C V Ga V C V Ga V C V Ga V C V Ga V C V Ga V C V Ga V C V Ga V C V Ga V C V Ga V C V Ga V C V Ga V C V Ga V C V La S La S La S La S La S La S La S La S La S La S La S La S La S La S La S La S La S La S La S La S", "substrate_atoms": 96, "positions_from_the_learned_potential_A": [[0.0, 1.69, 6.9], [1.46, 0.84, 8.98], [5.82, 0.0, 10.08], [-0.0, 1.68, 11.19], [1.47, 0.85, 13.26], [-0.0, 1.69, 15.33], [2.91, 15.13, 16.33], [1.38, 0.79, 17.53], [2.91, 1.69, 6.9], [4.37, 0.84, 8.98], [2.91, 0.0, 10.08], [2.91, 1.68, 11.19], [4.36, 0.85, 13.26], [2.91, 1.68, 15.39], [-0.0, 15.12, 16.48], [4.44, 0.79, 17.53], [1.46, 4.21, 6.9], [2.91, 3.37, 8.98], [1.45, 2.52, 10.08], [1.45, 4.21, 11.19], [2.91, 3.37, 13.29], [1.51, 4.22, 15.43], [1.49, 2.5, 16.48], [2.91, 3.3, 17.71], [0.0, 6.73, 6.9], [1.46, 5.89, 8.98], [-0.0, 5.05, 10.08], [-0.0, 6.73, 11.19], [1.47, 5.89, 13.3], [-0.0, 6.73, 15.4], [0.0, 5.04, 16.46], [1.36, 5.89, 17.64], [-1.46, 9.25, 6.9], [-0.0, 8.41, 8.98], [4.37, 7.57, 10.08], [-1.46, 9.25, 11.19], [-0.0, 8.41, 13.29], [-1.5, 9.24, 15.4], [4.34, 7.57, 16.55], [0.0, 8.47, 17.44], [4.37, 4.21, 6.9], [-0.0, 3.37, 8.98], [4.37, 2.52, 10.08], [4.37, 4.21, 11.19], [-0.0, 3.4, 13.29], [4.32, 4.22, 15.42], [4.33, 2.5, 16.48], [0.0, 3.31, 17.42], [2.91, 6.73, 6.9], [4.37, 5.89, 8.98], [2.91, 5.05, 10.08], [2.91, 6.73, 11.19], [4.35, 5.89, 13.3], [2.91, 6.71, 15.47], [2.91, 5.04, 16.64], [4.47, 5.89, 17.64], [1.46, 9.25, 6.9], [2.91, 8.41, 8.98], [1.45, 7.57, 10.08], [1.45, 9.25, 11.19], [2.91, 8.38, 13.29], [1.5, 9.24, 15.4], [1.49, 7.57, 16.55], [2.91, 8.46, 17.73], [0.0, 11.77, 6.9], [1.46, 10.93, 8.98], [-0.0, 10.09, 10.08], [-0.0, 11.77, 11.19], [1.47, 10.91, 13.27], [-0.0, 11.78, 15.31], [0.0, 10.13, 16.4], [1.4, 10.98, 17.56], [-1.46, 14.3, 6.9], [-0.0, 13.45, 8.98], [-1.46, 12.61, 10.08], [-1.46, 14.29, 11.19], [-0.0, 13.45, 13.24], [-1.43, 14.29, 15.33], [-1.47, 12.62, 16.43], [-0.0, 13.38, 17.53], [2.91, 11.77, 6.9], [-1.46, 10.93, 8.98], [2.91, 10.09, 10.08], [2.91, 11.77, 11.19], [-1.47, 10.91, 13.27], [2.91, 11.75, 15.38], [2.91, 10.11, 16.55], [-1.4, 10.98, 17.56], [1.46, 14.3, 6.9], [2.91, 13.45, 8.98], [1.45, 12.61, 10.08], [1.45, 14.29, 11.19], [2.91, 13.44, 13.27], [1.43, 14.29, 15.33], [1.47, 12.62, 16.43], [2.91, 13.54, 17.52], [0.0, 5.92, 28.69], [2.92, 5.92, 28.94], [2.92, 5.92, 25.91], [0.0, 5.92, 25.9], [0.01, 5.92, 22.98], [2.92, 5.92, 23.08], [2.92, 5.92, 20.26], [0.0, 5.91, 19.86], [0.0, 11.97, 28.69], [2.92, 11.97, 28.94], [2.92, 11.97, 25.91], [0.0, 11.97, 25.9], [0.0, 12.01, 22.99], [2.91, 11.98, 23.01], [2.91, 11.95, 20.14], [0.0, 11.85, 19.49], [2.91, 8.94, 28.69], [0.0, 8.94, 28.94], [0.01, 8.95, 25.91], [2.92, 8.94, 25.9], [2.92, 8.99, 23.01], [0.0, 8.96, 22.95], [0.0, 8.84, 20.01], [2.91, 8.88, 20.17], [2.91, 2.89, 28.69], [0.0, 2.89, 28.94], [0.01, 2.89, 25.91], [2.92, 2.89, 25.9], [2.92, 2.85, 23.01], [0.0, 2.88, 22.94], [0.0, 2.99, 19.99], [2.91, 2.96, 20.17], [2.91, 14.99, 28.69], [0.0, 14.99, 28.94], [0.01, 15.0, 25.91], [2.92, 15.0, 25.9], [2.92, 14.96, 22.97], [0.0, 14.99, 23.0], [-0.0, 15.03, 20.12], [2.91, 15.08, 19.52]], "relaxed_positions_A": [[0.0, 1.69, 6.9], [1.46, 0.84, 8.98], [5.82, 0.0, 10.08], [-0.0, 1.68, 11.19], [1.46, 0.86, 13.25], [-0.0, 1.7, 15.32], [2.91, 15.13, 16.33], [1.39, 0.79, 17.49], [2.91, 1.69, 6.9], [4.37, 0.84, 8.98], [2.91, 0.0, 10.08], [2.91, 1.68, 11.19], [4.36, 0.86, 13.25], [2.91, 1.69, 15.36], [-0.0, 15.12, 16.45], [4.43, 0.79, 17.49], [1.46, 4.21, 6.9], [2.91, 3.37, 8.98], [1.45, 2.52, 10.08], [1.45, 4.21, 11.19], [2.91, 3.38, 13.27], [1.49, 4.21, 15.4], [1.49, 2.5, 16.47], [2.91, 3.3, 17.7], [0.0, 6.73, 6.9], [1.46, 5.89, 8.98], [-0.0, 5.05, 10.08], [-0.0, 6.73, 11.19], [1.46, 5.89, 13.29], [-0.0, 6.74, 15.38], [-0.0, 5.04, 16.46], [1.38, 5.89, 17.6], [-1.46, 9.25, 6.9], [0.0, 8.41, 8.98], [4.37, 7.57, 10.08], [-1.46, 9.25, 11.19], [-0.0, 8.41, 13.28], [-1.49, 9.25, 15.37], [4.34, 7.57, 16.52], [-0.0, 8.45, 17.49], [4.37, 4.21, 6.9], [0.0, 3.37, 8.98], [4.37, 2.52, 10.08], [4.37, 4.21, 11.19], [-0.0, 3.4, 13.28], [4.33, 4.21, 15.4], [4.33, 2.5, 16.47], [-0.0, 3.32, 17.46], [2.91, 6.73, 6.9], [4.37, 5.89, 8.98], [2.91, 5.05, 10.08], [2.91, 6.73, 11.19], [4.36, 5.89, 13.29], [2.91, 6.72, 15.43], [2.91, 5.04, 16.61], [4.45, 5.89, 17.6], [1.46, 9.25, 6.9], [2.91, 8.41, 8.98], [1.45, 7.57, 10.08], [1.45, 9.25, 11.19], [2.91, 8.38, 13.28], [1.48, 9.25, 15.37], [1.49, 7.57, 16.52], [2.91, 8.45, 17.69], [0.0, 11.77, 6.9], [1.46, 10.93, 8.98], [-0.0, 10.09, 10.08], [-0.0, 11.77, 11.19], [1.47, 10.91, 13.26], [-0.0, 11.77, 15.3], [-0.0, 10.12, 16.42], [1.42, 10.97, 17.53], [-1.46, 14.3, 6.9], [0.0, 13.45, 8.98], [-1.46, 12.61, 10.08], [-1.46, 14.29, 11.19], [-0.0, 13.45, 13.23], [-1.43, 14.29, 15.3], [-1.47, 12.62, 16.42], [-0.0, 13.4, 17.48], [2.91, 11.77, 6.9], [-1.46, 10.93, 8.98], [2.91, 10.09, 10.08], [2.91, 11.77, 11.19], [-1.47, 10.91, 13.26], [2.91, 11.75, 15.36], [2.91, 10.1, 16.53], [-1.42, 10.97, 17.53], [1.46, 14.3, 6.9], [2.91, 13.45, 8.98], [1.45, 12.61, 10.08], [1.45, 14.29, 11.19], [2.91, 13.44, 13.25], [1.43, 14.29, 15.3], [1.46, 12.62, 16.42], [2.91, 13.54, 17.49], [-0.0, 5.92, 28.66], [2.91, 5.92, 28.92], [2.91, 5.92, 25.88], [-0.0, 5.92, 25.87], [0.0, 5.92, 22.93], [2.91, 5.92, 23.05], [2.91, 5.94, 20.21], [0.0, 5.92, 19.85], [-0.0, 11.97, 28.66], [2.91, 11.97, 28.92], [2.91, 11.97, 25.88], [-0.0, 11.97, 25.87], [-0.0, 12.01, 22.96], [2.91, 11.97, 23.01], [2.91, 11.96, 20.12], [0.0, 11.87, 19.47], [2.91, 8.94, 28.66], [-0.0, 8.94, 28.92], [0.0, 8.95, 25.88], [2.91, 8.94, 25.87], [2.91, 8.97, 22.98], [0.0, 8.97, 22.88], [0.0, 8.87, 19.95], [2.91, 8.89, 20.13], [2.91, 2.89, 28.66], [-0.0, 2.89, 28.92], [0.0, 2.89, 25.88], [2.91, 2.89, 25.87], [2.91, 2.89, 22.98], [0.0, 2.89, 22.87], [0.0, 2.98, 19.96], [2.91, 2.97, 20.13], [2.91, 15.0, 28.66], [-0.0, 14.99, 28.92], [0.0, 15.0, 25.88], [2.91, 15.0, 25.87], [2.92, 14.97, 22.92], [0.0, 15.01, 22.99], [-0.0, 15.09, 20.1], [2.91, 15.08, 19.53]], "largest_force_eV_per_A": 0.073}, "run_times": ["structure search with the learned potential PET-MAD and D3 (136 atoms): 146 s on 16 vCPUs (AMD EPYC).", "r²SCAN+rVV10 relaxation of a slab in our DFT code, 5 runs (40 to 136 atoms): 37 to 601 s each on 16 vCPUs (AMD EPYC).", "r²SCAN+rVV10 single point of a slab in our DFT code, 5 runs (40 to 136 atoms): 22 to 274 s each on 16 vCPUs (AMD EPYC, Intel Xeon)."]}